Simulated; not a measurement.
{"formula": "Tl3Ca2SbO6", "space_group": "C2/m", "property": "electric field gradients and quadrupole couplings", "method": {"name": "r²SCAN", "program": "dft", "known_error": "In our tests on 74 crystals, 83 quadrupole couplings of various elements lay typically 10% from the measured ones, and within 25% four times in five, though small ones can be far off."}, "notes": ["The gradients are for atoms at rest. Vzz is the tensor's principal value of largest size. A coupling is the size of eQVzz/h, for the isotope's tabulated quadrupole moment Q (Stone, IAEA, INDC(NDS)-0833, 2021). A site's number counts its element's sites in the structure's order.", "Spin–orbit coupling is left out, which can move the gradients at and beside Tl and Sb. In our tests it moved some heavy elements' by next to nothing, and Bi's in Bi₂Se₃ by over half.", "We haven't compared a gradient at Tl1 and Tl2 with measurement, so the known error doesn't cover it.", "The remaining notes are on the crystal's structure and ground state.", "The gap in r²SCAN is typically 20 to 30% too narrow, by our tests.", "With spin–orbit coupling a gap in r²SCAN is usually too narrow, so it needn't be nearer the real one than the gap without."], "caution": "Some of these results are doubtful; see the notes after them.", "values": {"sites": {"Tl1": {"Vzz_1e21_V_per_m2": -15.8, "asymmetry": 0.86}, "Tl2": {"Vzz_1e21_V_per_m2": -11.9, "asymmetry": 0.32}, "Ca": {"Vzz_1e21_V_per_m2": 3.86, "asymmetry": 0.5, "isotope": "43Ca", "quadrupole_coupling_size_MHz": 3.81, "highest_NQR_line_MHz": 0.795}, "Sb": {"Vzz_1e21_V_per_m2": 7.12, "asymmetry": 0.42, "Vzz_axis": "at 83° to its shortest bond (to O)", "isotope": "121Sb", "quadrupole_coupling_size_MHz": 93.5, "highest_NQR_line_MHz": 27.2}, "O1": {"Vzz_1e21_V_per_m2": 6.86, "asymmetry": 0.23, "isotope": "17O", "quadrupole_coupling_size_MHz": 4.24, "highest_NQR_line_MHz": 1.26}, "O2": {"Vzz_1e21_V_per_m2": 7.87, "asymmetry": 0.08, "isotope": "17O", "quadrupole_coupling_size_MHz": 4.87, "highest_NQR_line_MHz": 1.46}}}, "structure": {"cell": {"a": 5.921, "b": 10.241, "c": 6.625, "beta": 106.06}, "sites": [["Tl", "2a", 0, 0, 0], ["Tl", "4g", 0, 0.3327, 0], ["Ca", "4h", 0, 0.1674, 0.5], ["Sb", "2d", 0, 0.5, 0.5], ["O", "4i", 0.2743, 0, 0.6873], ["O", "8j", 0.2001, 0.3577, 0.6666]], "relaxed_in": "r²SCAN", "starting_structure": "a calculated one from the Alexandria database"}, "ground_state": {"method": "r²SCAN", "program": "dft", "energy_above_hull_meV_per_atom": 55, "magnetic_order": "none"}, "notes_on_the_results": {"notes": ["By Löwdin's projections, Sb's p orbital along the axis of Vzz holds 0.60 electrons, and the two across it 0.60 each on average. These counts move charge from anions to cations, so they compare only between sites with like neighbours, and to about 0.03 electron. In our tests an imbalance of under 0.2 electron followed the gradient poorly.", "Where the asymmetry is near 1, Vzz's sign and axis say little."]}, "run_times": {"this_property": ["r²SCAN single point with electric field gradients (12 atoms, 192 k-points): 25 s on 4 vCPUs (Intel Xeon).", "r²SCAN single point (12 atoms, 192 k-points): 38 s on 4 vCPUs (Intel Xeon).", "Together these used 4.2 vCPU-minutes."]}}